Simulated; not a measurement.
{"formula": "BaTeSe2", "space_group": "P2/m", "property": "refractive index and optical absorption", "method": {"name": "r²SCAN+rVV10 by independent particles, moved to HSE06's gap, without excitons, local fields, phonons or spin–orbit coupling", "program": "dft", "known_error": "In our tests on 54 crystals with direct gaps over 1.2 eV, it missed the refractive index measured below the gap by 3% on average, while Abbe numbers were about a quarter too high, and absorption near the edge was often only half the measured."}, "notes": ["If p, d or f levels of Te form a band edge, spin–orbit coupling mixes them, which can brighten a weak or forbidden transition, though not one that parity forbids, and can shrink the spread between polarisations.", "Coordinates of k are in the reciprocal axes of the conventional cell."], "caution": "Some of these results are doubtful; see the notes after them.", "values": {"refractive_index_at_long_wavelengths": 3.47, "electronic_permittivity": 12.0, "refractive_index_at_589_nm": 4.09, "refractive_index_at_589_nm_by_polarisation": {"nearly perpendicular to the bc plane": 2.5, "at 9° from c": 4.44, "along b": 4.99}, "birefringence_at_long_wavelengths": 1.645, "birefringence_at_589_nm": 2.491, "abbe_number": null, "onset_of_direct_absorption_at_1_per_μm_eV": 1.28, "onset_above_band_gap_eV": 0.5, "onset_of_direct_absorption_at_10_per_μm_eV": 1.76, "direct_absorption_at_589_nm_per_μm": 20, "efficiency_of_an_ideal_solar_cell_0.5_μm_thick_by_direct_absorption_percent": 16.2}, "structure": {"cell": {"a": 4.394, "b": 3.984, "c": 7.182, "beta": 105.81}, "sites": [["Ba", "1a", 0, 0, 0], ["Te", "1g", 0.5, 0, 0.5], ["Se", "2n", 0.3985, 0.5, 0.7552]], "relaxed_in": "r²SCAN+rVV10", "starting_structure": "a calculated one from the Alexandria database"}, "ground_state": {"method": "r²SCAN+rVV10", "program": "dft", "energy_above_hull_meV_per_atom": 95, "magnetic_order": "none"}, "notes_on_the_results": {"notes": ["Every transition is moved up by 0.41 eV, which makes the least direct gap 1.25 eV, as in HSE06. The band gap in HSE06 is 0.78 eV, and without phonons nothing is absorbed between the two.", "The transition across r²SCAN+rVV10's least direct gap, at a point near k = (0.39, 0, −0.33), is weak: its Kane energy 2|p|²/m is 0.77 eV, as a mean over polarisations. The first transition at that point whose mean Kane energy is 1 eV or more lies 1.60 eV higher.", "Some polarisation reaches 1 per μm at 1.25 eV, and at 1.99 eV all of them do, a spread of 0.74 eV. The first polarisation lies at 10° from c and the last nearly perpendicular to the bc plane, 84° apart.", "Up to 8 eV, the mean ε₂, smoothed by 0.1 eV, has peaks of 25 at 3.2 eV and 5.2 at 7.1 eV.", "Light of 589 nm lies above the direct gap, so the index there is the real part of a complex one, which we haven't tested and which can change fast with the wavelength. The mean index rises by 0.2889 from 656 to 486 nm, for an Abbe number of 10.7, which doesn't count, since the crystal absorbs at or near those wavelengths.", "Sunlight (AM1.5G) offers 55.9 mA/cm² above the band gap of 0.78 eV, of which a film 500 nm thick on a mirror, with no reflection at its front, absorbs 36.2 by direct transitions. With only the radiative loss of a perfect absorber with that gap, a film's efficiency would be 16.2%. With so indirect a gap a real film also absorbs with a phonon's help, as silicon does, and could be far more efficient.", "The onsets share the error of HSE06's gap. In our tests on 27 semiconductors to which it gave under 1 eV, HSE06 missed the measured gap by 0.2 eV on average.", "The remaining notes are on the crystal's structure and ground state.", "Another structure of this formula, one from Alexandria in space group Pm, lies 76 meV per atom below the crystal.", "In r²SCAN+rVV10, a gap as narrow as this crystal's is often half the real one, or less."]}, "run_times": {"this_property": ["HSE06 single point with band energies (4 atoms, 150 k-points, bands at 9 k-points): 9 s on 16 vCPUs (AMD EPYC).", "r²SCAN+rVV10 single point with independent-particle optics (4 atoms, 270 k-points, 135-point k-mesh for the optics, 56 bands, k·p interpolation between the k-points): 44 s on 4 vCPUs (Intel Xeon).", "r²SCAN+rVV10 single point with independent-particle optics (4 atoms, 270 k-points, 1 k-point for the optics, 13 empty bands): 27 s on 4 vCPUs (Intel Xeon).", "Together these used 7.1 vCPU-minutes."]}}